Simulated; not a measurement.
{"formula": "Co2Ni5Ir2", "space_group": "P-1", "property": "electric field gradients and quadrupole couplings", "method": {"name": "r²SCAN", "program": "our DFT code", "known_error": "These runs use our DFT code's usual PAW data, as the ground state did."}, "notes": ["The gradients are for atoms at rest. Vzz is the tensor's principal value of largest size. A coupling is the size of eQVzz/h, for the isotope's tabulated quadrupole moment Q (Stone, IAEA, INDC(NDS)-0833, 2021). A site's number counts its element's sites in the structure's order.", "Spin–orbit coupling is left out, which can move the gradients at and beside Ir. In our tests it moved some heavy elements' by next to nothing, and Bi's in Bi₂Se₃ by over half.", "The gradients are those of the magnetic state, whose order, uneven filling of the orbitals or slight distortion can give a site a gradient or an asymmetry that the structure's symmetry forbids. Where it makes a site's atoms differ, the largest is given. An NQR line leaves out the hyperfine field of that order, which would split it.", "The remaining notes are on the crystal's structure and ground state.", "r²SCAN puts the magnetic metals Cr, Fe and Co too low in energy beside many of their compounds, so one that has been made can seem unstable, most of all where that element is among its competing phases.", "r²SCAN can give a metal moments that are too large, or that the real one lacks, and can choose the wrong order."], "caution": "Some of these results are doubtful; see the notes after them.", "values": {"sites": {"Co": {"Vzz_1e21_V_per_m2": -2.34, "asymmetry": 0.43, "isotope": "59Co", "quadrupole_coupling_size_MHz": 23.8, "highest_NQR_line_MHz": 5.01}, "Ni1": {"Vzz_1e21_V_per_m2": -1.62, "asymmetry": 0.99, "isotope": "61Ni", "quadrupole_coupling_size_MHz": 6.33, "highest_NQR_line_MHz": 3.65}, "Ni2": {"Vzz_1e21_V_per_m2": -1.03, "asymmetry": 0.32, "isotope": "61Ni", "quadrupole_coupling_size_MHz": 4.05, "highest_NQR_line_MHz": 2.06}, "Ni3": {"Vzz_1e21_V_per_m2": 1.25, "asymmetry": 0.87, "isotope": "61Ni", "quadrupole_coupling_size_MHz": 4.88, "highest_NQR_line_MHz": 2.74}, "Ir": {"Vzz_1e21_V_per_m2": 1.71, "asymmetry": 0.32, "Vzz_axis": "at 46° to its shortest bond (to Co)", "isotope": "191Ir", "quadrupole_coupling_size_MHz": 33.8, "highest_NQR_line_MHz": 17.2}}}, "structure": {"cell": {"a": 4.387, "b": 4.425, "c": 5.664, "alpha": 82.62, "beta": 74.99, "gamma": 80.03}, "sites": [["Co", "2i", 0.3368, 0.6651, 0.6723], ["Ni", "1a", 0, 0, 0], ["Ni", "2i", 0.2251, 0.4492, 0.1028], ["Ni", "2i", 0.4467, 0.8898, 0.2137], ["Ir", "2i", 0.117, 0.2211, 0.5583]], "relaxed_in": "r²SCAN", "starting_structure": "a calculated one from the Alexandria database"}, "ground_state": {"method": "r²SCAN", "program": "our DFT code", "energy_above_hull_meV_per_atom": 43, "magnetic_order": "ferromagnetic"}, "notes_on_the_results": {"notes": ["By Löwdin's projections in our DFT code, Ir's d orbitals hold 8.06 electrons, and dxy + dx²−y² − (dxz + dyz)/2 − dz² is −0.05, with z along the axis of Vzz. These counts move charge from anions to cations, so they compare only between sites with like neighbours, and to about 0.03 electron. A positive imbalance makes Vzz more positive, but uneven p orbitals, which aren't counted, often outweigh it.", "The gradient at Ir is less sure than the known error says.", "The gradient at Ni1, Ni2 and Ni3 is less sure than the known error says. In our repeats of gradients over 0.3 × 10²¹ V/m² that passed our other checks, our DFT code's and VASP's sizes differed by over a quarter at 17 of 48 sites of Ni, against 4% of the sites of most other elements.", "At Co, Ni1, Ni2 and Ni3, a coarser mesh of k-points may change the gradient by up to a quarter, or by 0.04 × 10²¹ V/m² where it is small.", "Where the asymmetry is near 1, Vzz's sign and axis say little."]}, "run_times": {"this_property": ["Our DFT code, r²SCAN single point with electric field gradients (9 atoms, 4,104 k-points, spin-polarised): 5.4 min on 60 vCPUs (Intel Xeon).", "Our DFT code, r²SCAN single point with electric field gradients on a coarser k-mesh as a check (9 atoms, 2,112 k-points, spin-polarised): 4.0 min on 16 vCPUs (Intel Xeon).", "Our DFT code, r²SCAN single point (9 atoms, 880 k-points, spin-polarised): 3.1 min on 16 vCPUs (AMD EPYC).", "Together these used 7.3 vCPU-hours."]}}